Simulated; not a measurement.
{"formula": "Ba3NbAs4", "space_group": "Pnma", "property": "Bader charges", "method": {"name": "r²SCAN+rVV10, with Bader's analysis of the density", "program": "our DFT code", "known_error": "In our tests on over 100 crystals, our DFT code's and VASP's mean charges of an element differed by 0.01 e in the median, and by about 0.3 e at most, in perchlorates, where our DFT code's match a calculation with all the electrons."}, "notes": ["Sites are numbered by element in the order of the structure's list, and are given only where an element's atoms differ by 0.05 e or more.", "A Bader charge is not an oxidation state: in a salt it's usually smaller, and in an alloy it also counts how the atoms share the space.", "Our own script averages the atoms' charges, and gives any maximum of the density on a bond between two like atoms of a non-metal or metalloid to those atoms.", "Electrons between the atoms, as in an electride, count as an atom's unless the density has a maximum there."], "structure": {"cell": {"a": 9.104, "b": 10.97, "c": 9.984}, "sites": [["Ba", "4c", 0.1462, 0.25, 0.0837], ["Ba", "8d", 0.0479, 0.5461, 0.3081], ["Nb", "4c", 0.2479, 0.25, 0.5249], ["As", "4c", 0.0072, 0.25, 0.4135], ["As", "4c", 0.2001, 0.25, 0.7629], ["As", "8d", 0.1396, 0.5448, 0.9819]], "relaxed_in": "r²SCAN+rVV10", "starting_structure": "a calculated one from the Alexandria database"}, "values": {"mean_charges_e": {"Ba": 1.32, "Nb": 1.21, "As": -1.29}, "charges_of_unlike_sites_e": {"As1": -1.49, "As2": -1.34, "As3": -1.17}, "mean_basin_volumes_Å3": {"Ba": 28.7, "Nb": 18.2, "As": 36.2}}, "ground_state": {"method": "r²SCAN+rVV10", "program": "our DFT code", "energy_above_hull_meV_per_atom": 25, "magnetic_order": "none"}, "run_times": {"this_property": ["Our DFT code, r²SCAN+rVV10 single point with Bader charges (32 atoms, 96 k-points): 2.1 min on 16 vCPUs (Intel Xeon)."]}}